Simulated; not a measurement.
{"formula": "LaRuAl5", "space_group": "P4/mmm", "property": "Bader charges", "method": {"name": "r²SCAN, with Bader's analysis of the density", "program": "our DFT code", "known_error": "In our tests on over 100 crystals, our DFT code's and VASP's mean charges of an element differed by 0.01 e in the median, and by about 0.3 e at most, in perchlorates, where our DFT code's match a calculation with all the electrons."}, "notes": ["Sites are numbered by element in the order of the structure's list, and are given only where an element's atoms differ by 0.05 e or more.", "A Bader charge is not an oxidation state: in a salt it's usually smaller, and in an alloy it also counts how the atoms share the space.", "Our own script averages the atoms' charges, and gives any maximum of the density on a bond between two like atoms of a non-metal or metalloid to those atoms.", "Electrons between the atoms, as in an electride, count as an atom's unless the density has a maximum there."], "structure": {"cell": {"a": 4.368, "c": 7.149}, "sites": [["La", "1a", 0, 0, 0], ["Ru", "1b", 0, 0, 0.5], ["Al", "1c", 0.5, 0.5, 0], ["Al", "4i", 0, 0.5, 0.316]], "relaxed_in": "r²SCAN", "starting_structure": "a calculated one from the Open Quantum Materials Database"}, "values": {"mean_charges_e": {"La": 1.0, "Ru": -4.34, "Al": 0.67}, "charges_of_unlike_sites_e": {"Al1": -0.52, "Al2": 0.97}, "mean_basin_volumes_Å3": {"La": 21.7, "Ru": 38.1, "Al": 15.3}}, "ground_state": {"method": "r²SCAN", "program": "our DFT code", "energy_above_hull_meV_per_atom": 133, "magnetic_order": "none"}, "run_times": {"this_property": ["Our DFT code, r²SCAN single point with Bader charges (7 atoms, 640 k-points): 22 s on 4 vCPUs (Intel Xeon)."]}}